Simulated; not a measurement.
{"material": "amorphous P₀.₆Ho₀.₄O₂.₁ on GaN", "family": "amorphous insulators on GaN and silicon carbide", "design": {"channel": "GaN", "host": "P", "guest": "Ho", "share": 0.4, "nitrogen": 0}, "what": "one cell of amorphous P₀.₆Ho₀.₄O₂.₁", "formula": "Ho14O71P20", "method": "Quenched from the melt with the learned potential PET-MAD, which also gave the vibrations, and relaxed with its cell in r²SCAN (our DFT code). The gap with vibrations is from one snapshot, so its difference from the gap at rest is noisy. A gap is at Γ. It passes over one filled level for every 20 anions, and up to as many empty ones that are spread over fewer than ten atoms. The optical permittivity is from r²SCAN in VASP.", "check_against_measurements": {"summary": "Barriers for holes were compared with 18 photoemission values from three groups, mostly of simple oxides on GaN. A change of insulator within one group's values was 0.63 eV off, against 1.03 eV for predicting no change, but among the metal oxides alone it was hardly better than predicting no change. Barriers for electrons failed the same check (1.6 eV off, no better than no change), and oxynitrides, the interface's own dipole and the other properties are unchecked.", "properties": {"barrier for holes": {"bar": "missed, with an error in a change of 0.63 eV, where 0.5 was allowed and predicting no change gives 1.03", "least_change_taken_as_resolved": "0.65 eV"}}, "failed": {"barrier for electrons": "an error in a change of 1.63 eV, against a bar of 0.50 and 1.60 for predicting no change"}}, "known_limit": "Against 12 measured cases on GaN and SiC, ten of this method's conduction edges were within about 0.8 eV, as often high as low. MgO's was about 3 eV too low, and that of an oxide of Al and Ti 1.5 eV too high. So a change in the barrier for electrons between insulators was no better than predicting none. Where our DFT code holds a lanthanide's 4f shell in the core, it uses pslibrary's PAW files with an added f projector. That projector was set by agreement with VASP, so a repeat in VASP isn't wholly independent.", "caveats": ["The learned potential treated Ho as Y. DFT has Ho with its 4f shell in the core, so the edges leave out any 4f levels.", "By our own rule, a cell is partly crystallised if its cations' strongest Bragg peak is over half a perfect crystal's. Glassy ones have 0.15 to 0.4 of it, and some lie between.", "The hybrid's gaps of these glasses can miss those of real films by about 2 eV either way. Silica's is 9.9 eV against a measured 8.9 (Afanas'ev and Stesmans, 2000), and MgO's barriers on GaN are 2.3 eV for holes and 0.1 for electrons, against a measured 1.2 and 2.8 (Supardan and colleagues, 2019)."], "quench_ps": 13.8, "partly_crystallised": false, "density_g_cm3": 4.454, "optical_permittivity_zz": 2.568, "gap_ev": {"r2scan": 5.859, "hse06": 6.979, "dielectric_dependent_pbe0": 9.154, "dielectric_dependent_pbe0_with_vibrations": 8.63}, "cations": {"Ho": {"anions_around": 6.857, "median_bond_angstrom": 2.279}, "P": {"anions_around": 4.0, "median_bond_angstrom": 1.531}}, "largest_force_left_ev_angstrom": 0.023, "structure_from_learned_potential": {"lattice_angstrom": [[11.579, 0.0, 0.0], [0.0, 11.579, 0.0], [0.0, 0.0, 11.579]], "sites_fractional": [["O", 0.6444, 0.1533, 0.8953], ["Ho", 0.0229, 0.0153, 0.568], ["P", 0.1726, 0.8995, 0.0049], ["O", 0.4452, 0.6896, 0.5717], ["Ho", 0.2572, 0.722, 0.5827], ["O", 0.9935, 0.1956, 0.1866], ["O", 0.6106, 0.3762, 0.5057], ["Ho", 0.754, 0.6562, 0.4196], ["O", 0.2636, 0.7085, 0.3806], ["O", 0.5553, 0.4271, 0.9757], ["P", 0.9954, 0.7285, 0.5871], ["O", 0.4872, 0.1445, 0.0417], ["O", 0.625, 0.7816, 0.263], ["P", 0.7418, 0.1377, 0.5475], ["O", 0.0173, 0.4017, 0.4868], ["O", 0.4323, 0.6929, 0.2561], ["O", 0.8479, 0.8202, 0.4152], ["O", 0.7848, 0.2514, 0.4708], ["O", 0.0757, 0.1018, 0.73], ["P", 0.3431, 0.6318, 0.8827], ["O", 0.4412, 0.0885, 0.8373], ["O", 0.5814, 0.6214, 0.1111], ["P", 0.2471, 0.4053, 0.61], ["O", 0.0706, 0.9995, 0.0113], ["O", 0.5646, 0.39, 0.7639], ["O", 0.7889, 0.3962, 0.6341], ["O", 0.9527, 0.8327, 0.6607], ["O", 0.1125, 0.7917, 0.9576], ["O", 0.1472, 0.3864, 0.6911], ["O", 0.7935, 0.4652, 0.4301], ["O", 0.4839, 0.2954, 0.1988], ["P", 0.3343, 0.6136, 0.3182], ["P", 0.5396, 0.0831, 0.9281], ["P", 0.5653, 0.6694, 0.2307], ["O", 0.2222, 0.3418, 0.4912], ["O", 0.0737, 0.6599, 0.6765], ["O", 0.669, 0.0729, 0.4627], ["O", 0.6772, 0.1821, 0.6506], ["P", 0.9057, 0.4919, 0.9407], ["O", 0.2735, 0.5311, 0.588], ["P", 0.3243, 0.9894, 0.5524], ["O", 0.3326, 0.8945, 0.6493], ["O", 0.5531, 0.0843, 0.2385], ["O", 0.3179, 0.106, 0.6114], ["O", 0.8503, 0.0756, 0.5833], ["O", 0.0757, 0.7732, 0.4939], ["P", 0.8955, 0.902, 0.3252], ["Ho", 0.6194, 0.4349, 0.1527], ["O", 0.5579, 0.9561, 0.9495], ["O", 0.0161, 0.5025, 0.1921], ["P", 0.0957, 0.3044, 0.4517], ["Ho", 0.8208, 0.1448, 0.2096], ["O", 0.2687, 0.5542, 0.2221], ["O", 0.2061, 0.9603, 0.4918], ["P", 0.9415, 0.0133, 0.9689], ["P", 0.1215, 0.2062, 0.2167], ["O", 0.1172, 0.303, 0.3195], ["Ho", 0.4259, 0.8704, 0.8316], ["O", 0.1729, 0.0946, 0.2592], ["O", 0.0241, 0.4424, 0.9608], ["P", 0.0307, 0.1948, 0.8126], ["P", 0.5689, 0.7341, 0.6016], ["O", 0.2622, 0.9448, 0.9219], ["O", 0.948, 0.2837, 0.7593], ["O", 0.0656, 0.1885, 0.4974], ["P", 0.5453, 0.1876, 0.1592], ["Ho", 0.1701, 0.4588, 0.0894], ["O", 0.9094, 0.9147, 0.8909], ["O", 0.8583, 0.034, 0.0644], ["Ho", 0.9697, 0.4652, 0.6598], ["O", 0.2564, 0.5609, 0.9491], ["O", 0.2121, 0.8828, 0.1276], ["P", 0.8897, 0.5311, 0.1795], ["Ho", 0.1488, 0.9039, 0.3051], ["O", 0.9026, 0.6392, 0.5584], ["Ho", 0.9827, 0.7505, 0.838], ["Ho", 0.7289, 0.2889, 0.7963], ["Ho", 0.5832, 0.9428, 0.3665], ["O", 0.1348, 0.237, 0.8781], ["O", 0.1891, 0.2724, 0.1271], ["O", 0.7916, 0.9737, 0.2803], ["O", 0.9111, 0.5714, 0.8312], ["Ho", 0.4826, 0.4939, 0.5719], ["O", 0.3586, 0.3481, 0.6498], ["O", 0.5671, 0.797, 0.7157], ["P", 0.485, 0.4168, 0.8669], ["O", 0.671, 0.2306, 0.132], ["O", 0.6189, 0.8042, 0.5008], ["O", 0.8768, 0.5797, 0.0432], ["O", 0.3948, 0.5296, 0.3977], ["Ho", 0.2991, 0.201, 0.7784], ["O", 0.4124, 0.7193, 0.9501], ["O", 0.9815, 0.9898, 0.3841], ["O", 0.6076, 0.5714, 0.3124], ["O", 0.4334, 0.5397, 0.8242], ["O", 0.8086, 0.4065, 0.9258], ["O", 0.6383, 0.6182, 0.5966], ["O", 0.2974, 0.6983, 0.7769], ["P", 0.741, 0.3785, 0.5095], ["O", 0.4186, 0.9727, 0.4623], ["O", 0.9758, 0.8489, 0.2349], ["O", 0.9408, 0.1317, 0.8991], ["O", 0.81, 0.4252, 0.1793], ["O", 0.3849, 0.3342, 0.8824], ["O", 0.8471, 0.6276, 0.2537]]}, "structure_after_r2scan": {"lattice_angstrom": [[11.608, 0.108, -0.071], [0.108, 11.128, 0.29], [-0.071, 0.29, 11.74]], "sites_fractional": [["O", 0.6222, 0.1658, 0.8815], ["Ho", 0.0566, 0.0058, 0.5742], ["P", 0.164, 0.8614, 0.0076], ["O", 0.4533, 0.6941, 0.5641], ["Ho", 0.2668, 0.7393, 0.577], ["O", 0.0282, 0.2244, 0.1328], ["O", 0.6307, 0.3612, 0.4958], ["Ho", 0.764, 0.6727, 0.4275], ["O", 0.241, 0.7394, 0.376], ["O", 0.5806, 0.4186, 0.9326], ["P", 0.9811, 0.7226, 0.6513], ["O", 0.4806, 0.1318, 0.0385], ["O", 0.6144, 0.7913, 0.2685], ["P", 0.774, 0.1295, 0.5564], ["O", 0.0103, 0.3874, 0.4938], ["O", 0.4187, 0.7127, 0.2694], ["O", 0.8174, 0.8573, 0.3688], ["O", 0.816, 0.2495, 0.4826], ["O", 0.1024, 0.1123, 0.721], ["P", 0.3472, 0.6211, 0.8671], ["O", 0.4206, 0.0823, 0.8406], ["O", 0.5662, 0.6007, 0.1602], ["P", 0.2364, 0.4251, 0.5856], ["O", 0.0671, 0.9704, 0.0091], ["O", 0.5696, 0.388, 0.7277], ["O", 0.7981, 0.3994, 0.6322], ["O", 0.9059, 0.8007, 0.724], ["O", 0.0971, 0.7455, 0.9835], ["O", 0.1641, 0.3603, 0.6787], ["O", 0.8038, 0.4761, 0.4307], ["O", 0.4812, 0.3027, 0.1715], ["P", 0.3106, 0.6392, 0.3185], ["P", 0.5288, 0.0824, 0.9207], ["P", 0.5514, 0.6743, 0.2643], ["O", 0.2178, 0.356, 0.4703], ["O", 0.032, 0.625, 0.7399], ["O", 0.6847, 0.077, 0.4814], ["O", 0.7266, 0.1689, 0.6678], ["P", 0.8843, 0.4564, 0.9505], ["O", 0.1926, 0.5537, 0.5724], ["P", 0.3421, 0.0006, 0.5504], ["O", 0.3493, 0.9053, 0.6529], ["O", 0.5347, 0.084, 0.2424], ["O", 0.3209, 0.1223, 0.5997], ["O", 0.8802, 0.0515, 0.5768], ["O", 0.0806, 0.7985, 0.6022], ["P", 0.9111, 0.9376, 0.3177], ["Ho", 0.615, 0.4246, 0.1115], ["O", 0.56, 0.9507, 0.9387], ["O", 0.9943, 0.5121, 0.1817], ["P", 0.0948, 0.302, 0.4439], ["Ho", 0.8488, 0.2051, 0.1619], ["O", 0.2469, 0.5911, 0.2188], ["O", 0.2319, 0.9532, 0.4865], ["P", 0.9375, 0.991, 0.9725], ["P", 0.1363, 0.2363, 0.2038], ["O", 0.0855, 0.3097, 0.3115], ["Ho", 0.4243, 0.8676, 0.8311], ["O", 0.1876, 0.117, 0.2483], ["O", 0.0126, 0.4804, 0.9547], ["P", 0.0371, 0.1775, 0.8137], ["P", 0.5755, 0.7326, 0.6076], ["O", 0.2461, 0.8984, 0.915], ["O", 0.9529, 0.2777, 0.7689], ["O", 0.0915, 0.174, 0.4847], ["P", 0.5381, 0.1813, 0.15], ["Ho", 0.1605, 0.5038, 0.0836], ["O", 0.8861, 0.8755, 0.9395], ["O", 0.8666, 0.0587, 0.0524], ["Ho", 0.9804, 0.4521, 0.6634], ["O", 0.266, 0.5399, 0.9325], ["O", 0.2136, 0.8572, 0.1272], ["P", 0.8659, 0.5277, 0.1813], ["Ho", 0.1621, 0.9223, 0.2917], ["O", 0.9186, 0.6523, 0.5612], ["Ho", 0.9398, 0.7018, 0.8909], ["Ho", 0.7343, 0.2981, 0.7939], ["Ho", 0.6031, 0.9561, 0.3781], ["O", 0.1316, 0.2174, 0.8913], ["O", 0.2161, 0.3261, 0.147], ["O", 0.8544, 0.0616, 0.2903], ["O", 0.8388, 0.5045, 0.8342], ["Ho", 0.5055, 0.4975, 0.5295], ["O", 0.3617, 0.4023, 0.6149], ["O", 0.5641, 0.7887, 0.7208], ["P", 0.4958, 0.4112, 0.8311], ["O", 0.6633, 0.2184, 0.1214], ["O", 0.6339, 0.8116, 0.5136], ["O", 0.832, 0.5547, 0.0384], ["O", 0.3583, 0.5455, 0.4043], ["Ho", 0.285, 0.2075, 0.7647], ["O", 0.4168, 0.7012, 0.9405], ["O", 0.0114, 0.95, 0.4062], ["O", 0.5872, 0.5963, 0.3716], ["O", 0.4405, 0.5399, 0.8029], ["O", 0.8359, 0.3335, 0.9802], ["O", 0.6468, 0.6135, 0.6031], ["O", 0.2958, 0.6975, 0.7661], ["P", 0.7591, 0.377, 0.5082], ["O", 0.4422, 0.9891, 0.4703], ["O", 0.9822, 0.8883, 0.2209], ["O", 0.9486, 0.0798, 0.8621], ["O", 0.7976, 0.4094, 0.1973], ["O", 0.3991, 0.326, 0.854], ["O", 0.8173, 0.6302, 0.2428]]}, "run_times": ["r²SCAN and HSE06 on the channel's crystal in our DFT code (4 atoms): 11 s on 16 vCPUs (Intel Xeon).", "melt, quench and vibrations of the glass with PET-MAD, 6 runs (105 atoms): 837 to 3,979 s each on 4 vCPUs (AMD EPYC, Intel Xeon).", "r²SCAN relaxation of the glass in our DFT code, 6 runs (105 atoms): 219 to 714 s each on 16 vCPUs (Intel Xeon).", "levels of the glass in our DFT code, once with HSE06 and twice with dielectric-dependent PBE0, 6 runs (105 atoms): 305 to 453 s each on 16 vCPUs (Intel Xeon).", "melt and quench of the insulator on the channel with PET-MAD, 10 runs (289 atoms): 990 to 1,743 s each on 16 vCPUs (AMD EPYC, Intel Xeon).", "r²SCAN relaxation of the stack in our DFT code, 10 runs (379 atoms): 553 to 1,644 s each on 16 vCPUs (Intel Xeon)."]}